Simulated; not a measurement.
{"formula": "TlLa2CuS4", "space_group": "Cmcm", "property": "Bader charges", "method": {"name": "r²SCAN+rVV10, with Bader's analysis of the density", "program": "our DFT code", "known_error": "In our tests on over 100 crystals, our DFT code's and VASP's mean charges of an element differed by 0.01 e in the median, and by about 0.3 e at most, in perchlorates, where our DFT code's match a calculation with all the electrons."}, "notes": ["Sites are numbered by element in the order of the structure's list, and are given only where an element's atoms differ by 0.05 e or more.", "A Bader charge is not an oxidation state: in a salt it's usually smaller, and in an alloy it also counts how the atoms share the space.", "Our own script averages the atoms' charges, and gives any maximum of the density on a bond between two like atoms of a non-metal or metalloid to those atoms.", "The values leave out spin–orbit coupling.", "The remaining notes are on the crystal's structure and ground state.", "r²SCAN+rVV10 puts Cu's and Ag's filled d levels too high, so such a compound's gap is typically 0.6 to 1.1 eV too narrow, and can close."], "values": {"mean_charges_e": {"Tl": 0.66, "La": 1.88, "Cu": 0.45, "S": -1.22}, "charges_of_unlike_sites_e": {"S1": -1.32, "S2": -1.13, "S3": -1.21}, "mean_basin_volumes_Å3": {"Tl": 30.7, "La": 20.9, "Cu": 14.0, "S": 29.5}}, "structure": {"cell": {"a": 4.126, "b": 14.111, "c": 14.064}, "sites": [["Tl", "4c", 0, 0.1045, 0.25], ["La", "8f", 0, 0.3655, 0.061], ["Cu", "4c", 0, 0.8351, 0.25], ["S", "4a", 0, 0, 0], ["S", "4c", 0, 0.4267, 0.25], ["S", "8f", 0, 0.2624, 0.617]], "relaxed_in": "r²SCAN+rVV10", "starting_structure": "a calculated one from the Alexandria database"}, "ground_state": {"method": "r²SCAN+rVV10", "program": "our DFT code", "energy_above_hull_meV_per_atom": 25, "magnetic_order": "none"}, "run_times": {"this_property": ["Our DFT code, r²SCAN+rVV10 single point with Bader charges (16 atoms, 96 k-points): 12 s on 16 vCPUs (AMD EPYC)."]}}